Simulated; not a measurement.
{"material": "amorphous Si₄₂Al₂₃Zr₂₃B₁₂ oxide", "nominal_atomic_percent": {"Al": 8.14, "B": 4.25, "O": 64.6, "Si": 14.87, "Zr": 8.14}, "how_its_cells_were_made": "The learned potential PET-MAD-S 1.6 cooled 6 melts of about 98 atoms (starting temperature 4000 to 4500 K) at 110 to 120 K/ps, with its pressure corrected to DFT's, to 45% of their starting temperature, and then to 300 K in a few ps. VASP, in r²SCAN+rVV10 without spin, then relaxed each glass's atoms and volume at 0 K. Springs kept the hot anions from pairing. So fast a quench leaves more disorder than a real glass has, and the composition may really crystallise or unmix.", "cell": "Number 6 of 6. One cell's values scatter about the glass's.", "atoms_in_the_cell": {"Al": 8, "B": 4, "O": 64, "Si": 15, "Zr": 8}, "structure": {"method": "A learned potential's quench, last relaxed in r²SCAN+rVV10 by our DFT code.", "cubic_cell_side_angstrom": 10.883, "positions_angstrom": {"Al": [[1.44, 9.98, 2.48], [1.21, 1.73, 6.16], [6.92, 3.52, 7.07], [0.54, 5.65, 10.25], [0.88, 4.52, 2.08], [2.11, 7.61, 1.06], [9.05, 6.68, 6.34], [4.91, 2.4, 1.92]], "B": [[5.72, 10.53, 6.34], [3.04, 1.1, 3.8], [1.89, 7.38, 9.01], [9.69, 2.86, 6.84]], "O": [[2.0, 8.24, 2.8], [4.42, 6.58, 9.11], [0.89, 2.96, 1.2], [8.63, 3.63, 6.43], [2.76, 0.16, 2.89], [2.17, 3.42, 9.89], [1.24, 4.18, 3.77], [4.18, 1.98, 9.06], [6.04, 2.98, 5.63], [10.02, 8.2, 6.44], [7.04, 6.05, 1.85], [4.37, 1.78, 3.62], [5.56, 5.24, 0.03], [9.62, 6.11, 7.92], [3.1, 10.45, 8.62], [5.63, 3.76, 3.04], [10.85, 3.05, 6.12], [10.88, 10.44, 3.29], [6.19, 4.91, 7.8], [1.92, 7.94, 5.4], [6.24, 0.05, 5.13], [3.7, 3.92, 4.92], [4.29, 8.29, 4.03], [2.91, 6.08, 3.78], [10.39, 7.08, 10.24], [10.32, 4.31, 10.22], [8.5, 8.31, 8.76], [7.4, 6.78, 6.09], [1.55, 8.26, 8.05], [1.84, 5.23, 6.12], [3.95, 7.11, 1.11], [1.34, 5.89, 1.01], [5.97, 9.26, 6.79], [5.54, 9.82, 1.89], [8.81, 10.44, 5.04], [2.29, 1.53, 4.81], [1.53, 6.06, 8.82], [1.85, 0.9, 10.77], [6.96, 8.69, 3.91], [0.08, 0.33, 5.9], [8.97, 1.65, 10.28], [6.0, 7.88, 10.87], [9.79, 1.92, 4.01], [6.08, 1.44, 1.17], [10.02, 4.38, 2.34], [10.21, 5.83, 5.33], [2.36, 7.9, 10.17], [9.62, 1.85, 7.75], [3.65, 4.31, 7.93], [7.13, 2.39, 8.38], [7.61, 0.18, 2.87], [7.96, 6.1, 10.11], [2.08, 2.15, 7.55], [5.77, 6.27, 3.88], [7.74, 3.86, 0.72], [7.93, 4.57, 3.98], [3.44, 2.77, 1.19], [1.32, 9.33, 0.86], [4.95, 0.54, 7.01], [4.44, 6.48, 6.58], [5.51, 10.61, 9.48], [8.09, 10.81, 8.38], [7.64, 10.21, 0.4], [10.83, 10.32, 8.75]], "Si": [[4.87, 6.71, 10.64], [9.13, 6.88, 9.28], [6.69, 5.13, 3.21], [10.15, 0.4, 4.43], [6.7, 0.02, 1.52], [2.78, 7.66, 4.1], [4.71, 5.51, 7.86], [7.38, 10.23, 4.23], [3.0, 2.98, 8.54], [4.42, 0.47, 8.55], [7.16, 5.28, 0.34], [8.37, 1.51, 8.8], [2.15, 2.41, 0.3], [4.97, 3.08, 4.51], [2.42, 4.84, 4.7]], "Zr": [[9.7, 9.98, 7.28], [5.62, 7.94, 2.38], [0.86, 6.83, 6.69], [9.6, 3.11, 0.6], [1.6, 10.01, 9.78], [6.98, 9.39, 9.66], [5.76, 7.58, 5.61], [9.82, 4.01, 4.39]]}}, "density": {"method": "The volume that VASP's r²SCAN+rVV10 gave after the learned potential's quench.", "known_error": "It was 4% from the measured density (root mean square) in 45 oxide glasses and dense films.", "g_per_cm3": 3.14}, "thermal_conductivity": {"method": "Calculated by the harmonic theory of Allen and Feldman, in r²SCAN+rVV10 without spin, by our plane-wave PAW DFT code. That relaxed the cell's atoms again at its volume, to 0.003 eV/Å, and found its force constants by perturbation theory, at 500 eV and Γ. They were interpolated to 4×4×4 wavevectors, with the long-ranged forces of the Born charges. A mode's diffusivity sums its couplings to the others by the heat flux, and we gave that sum's delta function a Gaussian's standard deviation of 1.4 meV, which is four spacings of the lower half of the modes. The modes have Bose–Einstein statistics, and the structure is frozen at every temperature. Anharmonicity, the long free paths of sound waves, any electrons' heat and a film's interfaces are left out.", "known_error": "It usually reads low, and it failed its check on films. For about 55 bulk oxide glasses at room temperature, it gave a median 0.8 of the measured value, and 0.65 to 1.1 for eight in ten. About a quarter of those were measured as diffusivities, which we multiplied by our own heat capacities. For 19 oxide and nitride films the median was 0.8 too, but that range was 0.5 to 1.6, and it predicted the changes between one laboratory's films no better than assuming none. In–Zn and In–Ga–Zn oxides read 0.45 to 0.75, and no oxide of Hf or Zr could be checked. Other temperatures are nearly unchecked, and the cold values can be much lower still, as Si₃N₄'s was at 100 K.", "at_300_k_w_per_m_k": 0.768, "along_x_y_and_z_at_300_k_w_per_m_k": [0.749, 0.722, 0.834], "by_temperature_w_per_m_k": {"100 K": 0.385, "150 K": 0.534, "200 K": 0.638, "250 K": 0.713, "300 K": 0.768, "400 K": 0.842, "500 K": 0.887, "600 K": 0.916}}, "dielectric_response": {"method": "Perturbation theory in r²SCAN+rVV10 by our DFT code, on a shifted 2×2×2 mesh, with the ions' part from the harmonic modes at Γ. One soft mode can dominate that part in a cell.", "known_error": "These weren't themselves checked against measurements. In 356 oxide cells both constants were a median 2% above those of a method in VASP, whose static constant erred by about 25% against measured oxides. That one was 1.6 to 1.8 times too high for five of nine films with much La or Zr, and only 0.4 to 0.6 of the four highest measured constants, those of Nb₂O₅, SrTa₂O₆, LaLuO₃ and a bismuth borate.", "electronic_dielectric_constant": 2.82, "static_dielectric_constant": 7.45, "mean_born_charges_e": {"Al": 2.85, "B": 2.11, "O": -1.85, "Si": 3.38, "Zr": 4.58}}, "run_times": ["r²SCAN+rVV10 relaxation, perturbation theory with a field and Allen–Feldman sums in our DFT code (99 atoms): 380 s on 16 vCPUs (AMD EPYC)."]}